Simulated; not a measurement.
{"material": "P2₁3 CoSi(111) on P6₃/mmc Sm(0001)", "family": "joints between two conductors", "design": {"substrate": "Sm", "film": "CoSi", "fit": 1}, "method": "One abrupt interface between two stoichiometric slabs in vacuum, at 0 K, with the film strained to the substrate. Indices are on the axes of each space group's standard setting. Each crystal was relaxed beforehand in r²SCAN+rVV10 in VASP. The learned potential PET-MAD ranked its faces and endings, and with D3 chose the arrangement, and but for magnetic metals and some other magnets set the film's thinning and inner displacements and each slab's far face, which DFT holds as they are. r²SCAN+rVV10 in our DFT code (PAW, 480 eV, dipole correction) relaxed up to 6 Å on each side of the interface, and the same atoms of each slab alone, for up to three pairs of endings. The values are those of the pair with the highest work of separation less the cost of its two cuts, which is the potential's less what the bare slabs gain in DFT.", "check_against_measurements": {"summary": "The works were compared with published values for 30 pairs. The 6 pairs of solid elements, whose values rest on estimated surface energies, were 0.27 J/m² off (root mean square), but the 24 of a metal on a carbide, nitride or boride, mostly measured as liquid drops and then raised by 28% (the median by which the solid metals' calculated surface energies exceed their liquids' measured surface tensions), were 1.3 J/m² too high on average, and their differences hardly beat predicting none (1.15 against 1.26 J/m²). The work functions of 41 faces, nearly all of elements, were 0.31 eV off, and 0.11 eV too low on average. Works between other compounds, and the distance, are unchecked. About a fifth of the library was added after this comparison: most of its magnets, ordered alloys and semimetals, every crystal of over 24 atoms, and those with Pr, Nd or a noble gas.", "properties": {"work of separation": {"bar": "missed, with an error in a change of 1.18 J/m², against a bar of 0.45 and 1.44 for predicting no change", "least_change_taken_as_resolved": "1.45 J/m²"}, "contact potential": {"bar": "missed, with an error in a change of 0.41 eV, against a bar of 0.30 and 0.82 for predicting no change", "least_change_taken_as_resolved": "0.45 eV"}}}, "known_limit": "Where our DFT code holds a lanthanide's 4f shell in the core, it uses pslibrary's PAW files with an added f projector. That projector was set by agreement with VASP, so a repeat in VASP isn't wholly independent.", "warnings": ["The 4f electrons of Sm are held in the core, as for a trivalent atom, by pslibrary's PAW files with an added f projector that was set by agreement with VASP.", "Nothing tests how far the two crystals would react in time, or whether this interface could be grown. Other faces, endings or oxygen contents can give very different values."], "substrate": {"formula": "Sm", "space_group": "P6_3/mmc", "lattice_lengths_A": [3.631, 3.631, 11.685], "face": "(0001)", "cells_in_the_ending": 1, "outer_planes_before_relaxing": "Sm, Sm at 2.9 Å", "bare_work_function_eV": 3.36}, "film": {"formula": "CoSi", "space_group": "P2_13", "lattice_lengths_A": [4.376, 4.376, 4.376], "face": "(111)", "cells_in_the_ending": 1, "outer_planes_before_relaxing": "Co₃, Si₃ at 0.8 Å, CoSi at 1.6 Å, Co₃ at 2.5 Å", "on_the_relaxed_bare_face": "each element's outermost atom lies at a depth of 0.0 Å for Co and 0.4 Å for Si", "note": "The lattice lengths are the unstrained crystal's, and the bare levels the strained film's.", "bare_work_function_eV": 4.87}, "fit": "1 cell of CoSi(111) on 3 of Sm(0001), with [1-10] along [1-100], in 34.3 Å² and 52 atoms; the film is strained by +1.6% and +1.6% in the plane and −1.0% along its normal", "values": {"work_of_separation_J_per_m2": 3.96, "shortest_distance_across_A": 2.76, "contact_potential_eV": 1.51}, "standard_errors": {"work_of_separation_J_per_m2": 0.06, "contact_potential_eV": 0.1, "shortest_distance_across_A": 0.02}, "definitions": {"work_of_separation_J_per_m2": "The energy to part the interface into two relaxed slabs, with the film still strained.", "shortest_distance_across_A": "The shortest distance between an atom of the substrate and one of the film.", "contact_potential_eV": "The film's work function less the substrate's, on the bare faces that join.", "standard_errors": "Rough allowances for tied endings, a field in a slab, charge in r²SCAN's bands or a semimetal's gap on the k-mesh. They aren't statistical, and leave out the method's own error."}, "search": ["the learned potential PET-MAD, with D3's dispersion, relaxed 32 placings of 2 pairs of endings, and has a work of separation of 4.45 J/m² for this one", "Sm ends, before relaxing and in one cell of its face, in Sm, Sm at 2.9 Å", "CoSi ends, before relaxing and in one cell of its face, in Co₃, Si₃ at 0.8 Å, CoSi at 1.6 Å, Co₃ at 2.5 Å", "CoSi is chiral, and the search may have laid it in either hand", "the potential has no spin, and was given Y in place of Sm"], "other_endings": ["in the same DFT with CoSi ending in Si, Co₃ at 0.8 Å, Si₃ at 1.6 Å, CoSi at 2.4 Å, which ranks 0.02 J/m² behind: contact potential +1.71 eV and work of separation 3.83 J/m², with a bare work function of 5.07 eV for CoSi and Si–Sm nearest across (its joined cell's furthest atom, of Sm, moved 0.20 Å)", "another pair of endings ties with the first, in this ranking or in the potential's alone, so its values could have come first"], "bonding": "shortest distance across 2.76 Å (Co–Sm, the film's atom first); contacts within 1.17 times their covalent radii and 0.7 Å of both atoms' shortest: Co–Sm 29.2 per nm² at 2.76–3.06 Å, Si–Sm 17.5 per nm² at 3.02–3.11 Å", "structure": {"cell_A": [[0.0, 6.29, 0.0], [-5.447, -3.145, 0.0], [0.0, 0.0, 35.84]], "symbols": "Sm Sm Sm Sm Sm Sm Sm Sm Sm Sm Sm Sm Si Co Si Si Si Co Co Co Si Co Si Si Si Co Co Co Si Co Si Si Si Co Co Co Si Co Si Si Si Co Co Co Si Co Si Si Si Co Co Co", "substrate_atoms": 12, "positions_from_the_learned_potential_A": [[-3.63, 2.09, 6.79], [-3.63, 0.0, 9.58], [-1.74, 1.1, 12.48], [-3.63, 0.02, 15.22], [-5.45, -1.06, 6.79], [-5.44, 3.15, 9.58], [-3.64, 4.13, 12.48], [-5.44, -3.13, 15.8], [-1.81, 5.23, 6.79], [-1.81, 3.15, 9.58], [-0.06, 4.25, 12.47], [-1.81, 3.16, 15.59], [-1.8, 3.16, 29.05], [-3.61, 0.02, 28.57], [-5.16, -1.49, 28.08], [-1.54, -0.57, 28.08], [-4.15, 2.11, 28.08], [-1.87, 1.62, 27.32], [-0.42, 3.87, 27.32], [-3.1, 4.0, 27.32], [-3.61, 0.01, 26.45], [-5.43, -3.13, 26.28], [-1.57, 4.75, 25.56], [-3.29, 2.56, 25.56], [-0.54, 2.17, 25.56], [-3.76, -1.57, 24.8], [-2.18, 0.68, 24.8], [-4.92, 0.93, 24.8], [-5.43, -3.13, 24.0], [-1.8, 3.16, 23.78], [-3.39, 1.6, 23.07], [-5.1, -0.58, 23.07], [-2.36, -0.97, 23.07], [-0.12, 4.72, 22.34], [-3.99, 3.83, 22.34], [-1.29, 0.92, 22.34], [-1.8, 3.16, 21.52], [-3.61, 0.01, 21.3], [-5.2, -1.55, 20.57], [-1.47, -0.57, 20.57], [-4.18, 2.17, 20.57], [-1.92, 1.58, 19.87], [-0.37, 3.84, 19.87], [-3.11, 4.05, 19.87], [-3.61, 0.01, 19.04], [-5.43, -3.13, 18.79], [-1.53, 4.8, 18.04], [-3.36, 2.57, 18.03], [-0.51, 2.1, 18.03], [-3.67, -1.57, 17.4], [-2.22, 0.75, 17.4], [-4.96, 0.85, 17.4]], "relaxed_positions_A": [[-3.63, 2.09, 6.79], [-3.63, 0.0, 9.58], [-1.75, 1.07, 12.42], [-3.63, 0.02, 15.19], [-5.45, -1.06, 6.79], [-5.44, 3.15, 9.58], [-3.65, 4.14, 12.43], [-5.44, -3.13, 15.88], [-1.81, 5.23, 6.79], [-1.81, 3.15, 9.58], [-0.04, 4.25, 12.41], [-1.81, 3.16, 15.59], [-1.81, 3.17, 29.14], [-3.62, 0.02, 28.66], [-5.17, -1.49, 28.17], [-1.54, -0.57, 28.17], [-4.15, 2.11, 28.17], [-1.88, 1.62, 27.42], [-0.43, 3.87, 27.41], [-3.11, 4.0, 27.41], [-3.62, 0.02, 26.54], [-5.44, -3.13, 26.37], [-1.58, 4.75, 25.65], [-3.29, 2.56, 25.65], [-0.55, 2.17, 25.65], [-3.76, -1.57, 24.89], [-2.18, 0.68, 24.89], [-4.92, 0.93, 24.89], [-5.44, -3.13, 24.09], [-1.81, 3.16, 23.87], [-3.39, 1.6, 23.16], [-5.11, -0.58, 23.16], [-2.37, -0.97, 23.16], [-0.14, 4.72, 22.41], [-3.99, 3.82, 22.41], [-1.29, 0.93, 22.41], [-1.81, 3.16, 21.59], [-3.62, 0.01, 21.39], [-5.2, -1.54, 20.66], [-1.49, -0.58, 20.66], [-4.18, 2.16, 20.66], [-1.92, 1.57, 19.93], [-0.37, 3.85, 19.93], [-3.12, 4.06, 19.93], [-3.62, 0.01, 19.12], [-5.44, -3.13, 18.86], [-1.54, 4.81, 18.12], [-3.37, 2.57, 18.12], [-0.51, 2.11, 18.12], [-3.66, -1.56, 17.46], [-2.24, 0.77, 17.46], [-4.97, 0.84, 17.46]], "largest_force_eV_per_A": 0.023}, "run_times": ["structure search with the learned potential PET-MAD and D3 (52 atoms): 195 s on 16 vCPUs (AMD EPYC).", "r²SCAN+rVV10 relaxation of a slab in our DFT code, 4 runs (40 to 52 atoms): 47 to 190 s each on 16 vCPUs (AMD EPYC, Intel Xeon).", "r²SCAN+rVV10 single point of a slab in our DFT code, 4 runs (40 to 52 atoms): 35 to 79 s each on 16 vCPUs (AMD EPYC).", "r²SCAN+rVV10 relaxation of a slab in our DFT code (12 atoms): 61 s on 16 vCPUs (AMD EPYC).", "r²SCAN+rVV10 single point of a slab in our DFT code (12 atoms): 25 s on 16 vCPUs (AMD EPYC)."]}